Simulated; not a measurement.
{"property": "core-level binding energies and their shifts (XPS)", "surface": "α-cristobalite SiO₂(101) with 4.9 single silanols per nm²", "species": "GeH2 (germylene), after a reaction on the surface. It has become GeH3O (with OH from the slab, bonded to the surface's Si). Within the slab 1 Si–O bond opened.", "structure_from": "r²SCAN+rVV10 in our DFT code relaxed it, after a search with a learned potential. That search was for the whole adsorbate and met this product on the way, so other products may lie lower, and the barrier to it wasn't calculated. In that functional it lies at -1.02 eV from the clean slab and the free adsorbate.", "series": ["Core levels of the products of the adsorption of GeH2 on the metals, nitrides and oxides that meet in selective deposition, changing the surface"], "slab": "The slab was cut from the bulk crystal, with two sheets of tetrahedra. Its lowest layers are held at the bulk's places, and their cut bonds are capped with H. Its top was annealed with the learned potential PET-MAD-S 1.6, and r²SCAN+rVV10 then chose among several forms. Here its cell has 64 O, 32 Si, 18 H and Ge in all, on 1.63 nm², which makes 0.61 of the added species per nm².", "definition": "A binding energy is the energy that takes one electron out of that atom's core shell, with the other electrons relaxed and the nuclei held, as in the main line of an X-ray photoelectron spectrum (XPS). It counts from the clean face's vacuum level, with the substrate's own lines held where they are on the clean face, as spectra are aligned in practice. A measured spectrum counts from the sample's Fermi level, and so lies several eV lower, so it's the distances between the lines here, the substrate's included, that compare with one. A shift is this line less the other, so that a positive one is a higher binding energy. Its initial-state part is the change in the depth of the shell's Kohn–Sham level without a hole, and its final-state part is the rest, which is negative where the hole is better screened. Satellites, multiplets and vibrations are left out.", "method": "Plane-wave PAW DFT in VASP 6.6.1, in r²SCAN, HSE06 and PBEsol, all on that one structure, with a cutoff of 450 eV, real-space projectors, Gaussian smearing of 0.05 eV, the Γ point, and the Coulomb kernel cut off across the vacuum. The PAW files are O, Si_GW, H and Ge_d. Each energy is the difference of two self-consistent total energies, with and without the hole (ΔSCF). The hole is spherical and has no spin, and the rest of the core is frozen. The runs have no spin. The electron leaves the slab. Our own classical correction turns the thin slab, with a hole in every cell, into a thick solid with one hole. It treats the hole as a charge in a layered dielectric (after Komsa and Pasquarello, Phys. Rev. Lett. 110, 095505, 2013), whose permittivity is the slab's own answer to a field in r²SCAN. With a hole the bands' fillings are held, with few or no empty bands, so VASP's warnings of too few bands and of their order are expected. The energy is minimised until a step gains under 3 meV, or for at most 16 steps (twice, if those still gain over 30), in PBEsol from the ground state's orbitals, and then in each other functional from the last one's. That aims at the state which grows out of the ground state, though where the hole pulls an empty level down, electrons can drift into it. Ge's 3d shell is in the valence, so a hole in its 3p shell stands in for one in 3d. Charges are Bader's, from critic2, and count the hole's own. They're only a rough guide to a shift, since a hole makes its atom's basin swell, and the border between two atoms of one element moves easily. So a species' gain of Bader electrons overstates what the hole draws from the slab, most of all where its atom is bonded to the surface. A bond here is a distance within about 0.4 Å of the sum of two covalent radii.", "scale": "The calculation gives only differences, so each functional is made to match one measured line of each element, which no shift depends on: Ge 3d5/2 at 36.85 eV in GeH4 gas (our estimate from the unresolved doublet's 36.9 eV in Perry and Jolly, 1973, on a later calibration); Si 2p3/2 at 107.1 eV in SiH4 gas (our estimate from the 107.3 eV that Ozaki et al., 2016 give for Si 2p, which we take for the doublet's centre); O 1s at 539.9 eV in H2O gas (as given by Ozaki et al., 2016).", "known_errors": "Our lab check was on OH, water and small molecules on oxides, half of them on TiO₂. r²SCAN missed 14 measured shifts between two lines of one element in one sample by 0.30 eV on average, or 11% of their mean size (HSE06 by 0.31 eV and PBEsol by 0.29 eV), and by 1.1 at most, and had the right sign in 14 of the 14 of 0.2 eV or more. It missed 4 distances between lines of unlike elements by 0.34 eV on average, or 0.16% (HSE06 by 0.26 eV and PBEsol by 0.53 eV), and by 0.5 at most. That met our own marks. It had no case like this one, with such a species on this sort of substrate, so these values' errors may be larger. On the molecules by which we chose the PAW files, r²SCAN's shifts differed on average from those of all-electron PySCF, whose whole core relaxes, by 0.04 eV for Ge (1%; 5 molecules; 0.10 eV in the final-state part alone), 0.18 eV for Si (7%; 6 molecules; 0.11 eV in the final-state part alone) and 0.03 eV for O (2%; 8 molecules; 0.05 eV in the final-state part alone). In tests on a few insulators and semiconductors, a line moved by 0.03 eV on average and 0.16 at most with the holes twice as far apart, at the same coverage (21 holes, in PBEsol); by 0.03 eV on average and 0.10 at most with a thicker slab (9 holes, in PBEsol); by 0.01 eV on average and 0.08 at most with a finer k-mesh (15 holes, in PBEsol); by 0.03 eV on average and 0.13 at most with a cutoff of 600 eV and exact projectors (9 holes, in r²SCAN). Between our thin slabs of one compound, the distance of the substrate's own lines from each other varies by up to about 0.4 eV (0.7 in SrTiO₃). No shift of a surface species from a free molecule was checked against measurements, and such a one also has the error of the face's vacuum level. The lines are for this coverage, and include the field of the species in the other cells. In three PBEsol tests outside metals, a quarter of the coverage moved a line by 0.14 to 0.37 eV, or 14 to 27% of the species' change to the vacuum level. A line also depends on its structure: bonds 0.02 Å shorter moved one molecule's Hf 4f by 0.22 eV.", "substrate": {"about": "Its own lines are of a hole on one atom near the clean slab's middle, which is only 4 Å under its outermost atoms, moved by their initial-state shifts to the mean of that element's atoms there.", "binding_energy_eV": {"Si 2p3/2": {"r²SCAN": 108.64, "HSE06": 108.69, "PBEsol": 108.4}, "O 1s": {"r²SCAN": 537.97, "HSE06": 537.95, "PBEsol": 537.94}}, "electronic_permittivity_in_the_slab's_middle_in_r²SCAN": 2.2, "change_of_the_vacuum_level_from_the_clean_face's_in_r²SCAN_eV": 0.02}, "lines": [{"line": "Ge 3d5/2", "atom": "Ge1", "which_is": "Ge in GeH2, bonded to 2 H, and to O and Si of the surface", "atoms_like_it_with_itself": 1, "bond_lengths_ang": {"H": [1.52, 1.53], "surface O": [1.82], "surface Si": [2.38]}, "height_over_the_clean_face's_outermost_heavy_atom_ang": 0.5, "binding_energy_eV": {"r²SCAN": 36.38, "HSE06": 36.47, "PBEsol": 36.34}, "shifts": [{"from": "free GeH2's Ge bonded to 2 H", "eV": {"r²SCAN": -1.16, "HSE06": -1.08, "PBEsol": -1.26}, "initial-state_part_in_r²SCAN_eV": 0.41, "final-state_part_in_r²SCAN_eV": -1.57}], "in_r²SCAN": {"bader_charge_without_and_with_the_hole_e": [1.09, 0.92], "species'_gain_of_bader_electrons_with_the_hole": 0.77, "correction_for_the_hole's_images_already_included_eV": 2.07}}, {"line": "Si 2p3/2", "atom": "Si2", "which_is": "surface Si bonded to 3 O, and to Ge of the species", "atoms_like_it_with_itself": 1, "bond_lengths_ang": {"O": [1.62, 1.62, 1.63], "species Ge": [2.38]}, "height_over_the_clean_face's_outermost_heavy_atom_ang": -1.7, "binding_energy_eV": {"r²SCAN": 107.99, "HSE06": 108.05, "PBEsol": 107.83}, "shifts": [{"from": "the substrate's own line", "eV": {"r²SCAN": -0.65, "HSE06": -0.64, "PBEsol": -0.57}, "initial-state_part_in_r²SCAN_eV": -0.15, "final-state_part_in_r²SCAN_eV": -0.5}], "in_r²SCAN": {"bader_charge_without_and_with_the_hole_e": [2.57, 2.45], "correction_for_the_hole's_images_already_included_eV": 1.94}}, {"line": "O 1s", "atom": "O3", "which_is": "surface O bonded to H, and to Ge of the species", "atoms_like_it_with_itself": 1, "bond_lengths_ang": {"H": [0.97], "species Ge": [1.82]}, "hydrogen_bonds": ["donated to O, 1.91 Å from the H", "accepted from O, 1.72 Å from the H"], "height_over_the_clean_face's_outermost_heavy_atom_ang": 0.6, "binding_energy_eV": {"r²SCAN": 537.57, "HSE06": 537.56, "PBEsol": 537.6}, "shifts": [{"from": "the substrate's own line", "eV": {"r²SCAN": -0.4, "HSE06": -0.39, "PBEsol": -0.34}, "initial-state_part_in_r²SCAN_eV": -0.19, "final-state_part_in_r²SCAN_eV": -0.21}], "in_r²SCAN": {"bader_charge_without_and_with_the_hole_e": [-1.26, -0.81], "correction_for_the_hole's_images_already_included_eV": 2.07}}], "agreement_of_the_functionals": {"shifts_whose_sign_they_agree_on": 3, "shifts_whose_sign_they_disagree_on": 0, "their_mean_span": "0.10 eV, or 14% of the shifts' mean size"}, "clean_face's_top_atoms'_binding_energies_in_r²SCAN_eV": ["O bonded to H and Si, 0.3 Å deep: 538.52", "Si bonded to 4 O, 1.4 Å deep: 108.74", "O bonded to 2 Si, 1.3 Å deep: 538.13", "Si bonded to 4 O, 1.8 Å deep: 108.64", "O bonded to 2 Si, 1.9 Å deep: 538.04", "Si bonded to 4 O, 2.3 Å deep: 108.73", "O bonded to 2 Si, 2.9 Å deep: 537.98", "Si bonded to 4 O, 2.9 Å deep: 108.63"], "structure": {"about": "In Å, with z along the outward normal. The atoms with lines are numbered, and the rest of the species and the slab's nearest atoms follow.", "cell_ang": [[12.857, 0.0, 0.0], [-2.052, 12.692, 0.0], [0.0, 0.0, 20.0]], "atoms": ["Ge1 0.00 0.00 0.00", "Si2 0.03 -0.72 -2.27", "O3 -1.25 1.33 0.04", "H 1.25 0.66 0.56", "H -0.51 -1.10 0.93", "H -1.82 1.23 -0.73", "O 0.59 0.42 -3.28", "O 0.90 -2.07 -2.42", "O -1.50 -1.11 -2.68", "H -0.44 2.83 -0.17", "H -3.52 2.65 -0.09", "O 0.11 3.62 -0.35", "O 3.76 0.18 -0.49", "O -2.85 1.06 -2.33", "Si -2.98 -0.49 -2.82", "Si 0.80 -3.64 -2.82", "Si 1.42 1.82 -3.34", "O -3.54 3.18 -0.88", "H 3.80 -0.78 -0.48", "O 2.62 1.80 -2.26", "Si -3.68 2.47 -2.34"]}, "run_times": ["the ground state of a slab in VASP, in PBEsol and then r²SCAN and then HSE06, with its answer to a field (115 atoms): 1,665 s on 16 vCPUs (AMD EPYC).", "a core hole of a slab in VASP, in PBEsol and then r²SCAN and then HSE06, 3 runs (115 atoms): 654 to 951 s each on 16 vCPUs (AMD EPYC)."]}